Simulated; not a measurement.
{"formula": "Rb2Ag2ZrSe4", "space_group": "C222", "property": "orbital make-up of the electronic states", "method": {"name": "r²SCAN+rVV10, with Löwdin's projections of the states", "program": "our DFT code", "known_error": "In our tests on 61 crystals, our DFT code and VASP agreed within 0.05 eV on a centre and 1 point on a share nine times in ten, but another choice of orbitals often changes a share by 10 to 60% of itself, and typically moves a centre by 0.1 eV, or by 0.3 for an early metal's d and 0.7 for a metal's p."}, "notes": ["Our DFT code projects the states on free atoms' orbitals, made orthogonal by Löwdin's method, and our own script averages over energy, so counts and shares are approximate.", "A shell's centre is the mean energy of the middle 80% of its filled states, over all its element's atoms, and its marks are the means around their 10% and 90% points. Its count includes its share of the bonds, so a formally empty shell has one too.", "Energies are from the valence-band top, and states are counted down to −12 eV, or −17 for Rb 4p, Zr 4d and Se 4p. A shell may have gaps between its marks, so its centre is a mean and needn't be a level. Weight in a distant band can pull a mark far out, and the centre too.", "The shares of the highest filled and the lowest empty state are means over any states that are degenerate with them. Those within 0.3 eV can differ, since a flatter band nearby can outweigh that state.", "These states are calculated without spin–orbit coupling, which would split Rb 4p and Se 4p.", "The remaining notes are on the crystal's structure and ground state.", "r²SCAN+rVV10 puts Cu's and Ag's filled d levels too high, so such a compound's gap is typically 0.6 to 1.1 eV too narrow, and can close."], "caution": "Some of these results are doubtful; see the notes after them.", "values": {"filled_shells": {"Rb 4p": {"electrons_per_atom": 6.0, "centre_eV": -10.96, "lower_mark_eV": -11.1, "upper_mark_eV": -10.9}, "Ag 4d": {"electrons_per_atom": 9.8, "centre_eV": -3.59, "lower_mark_eV": -4.4, "upper_mark_eV": -1.6}, "Zr 4d": {"electrons_per_atom": 2.9, "centre_eV": null, "lower_mark_eV": null, "upper_mark_eV": -1.1}, "Se 4p": {"electrons_per_atom": 4.8, "centre_eV": -2.11, "lower_mark_eV": -4.2, "upper_mark_eV": -0.5}}, "shares_within_0.3_eV_of_the_valence_band_top_percent": {"Se 4p": 78, "Ag 4d": 17, "Zr 4d": 2, "the rest": 3}, "shares_within_0.3_eV_of_the_conduction_band_bottom_percent": {"Zr 4d": 33, "Se 4p": 13, "Ag 4d": 1, "the rest": 53}, "shares_of_the_highest_filled_state_percent": {"Se 4p": 86, "Ag 4d": 12, "the rest": 2}, "shares_of_the_lowest_empty_state_percent": {"Se 4p": 8, "Zr 4d": 2, "the rest": 89}}, "structure": {"cell": {"a": 6.198, "b": 13.834, "c": 6.181}, "sites": [["Rb", "4k", 0.25, 0.25, 0.2655], ["Ag", "2a", 0, 0, 0], ["Ag", "2c", 0.5, 0, 0.5], ["Zr", "2b", 0, 0.5, 0], ["Se", "8l", 0.2344, 0.3899, 0.7665]], "relaxed_in": "r²SCAN+rVV10", "starting_structure": "a calculated one, made by putting other elements into a structure from the Materials Project or the Crystallography Open Database and relaxing it with the learned potential PET-OMat"}, "ground_state": {"method": "r²SCAN+rVV10", "program": "our DFT code", "energy_above_hull_meV_per_atom": 0, "magnetic_order": "none"}, "notes_on_the_results": {"notes": ["Part of Zr 4d lies far down, among the s bands, which pull its lower mark down to −7.8 eV, and can pull its centre too, which comes out at −2.37 eV, so neither is given as a value.", "The highest energy at which Rb 4p holds most of the states is −10.84 eV, and the next band begins 6.10 eV above that.", "The rest of the states lies in shells that aren't named, such as most elements' outer s, or in no orbital, as between the atoms. At the conduction-band bottom it is so large that the named shells are a poor description. Most metals' empty p shells aren't projected on, so their neighbours' counts and shares take in part of that weight."]}, "run_times": {"this_property": ["Our DFT code, r²SCAN+rVV10 single point with density of states (9 atoms, 100 k-points, 900-point k-mesh for the density of states): 31 s on 16 vCPUs (AMD EPYC)."]}}